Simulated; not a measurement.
{"formula": "Pd12Cu5Au", "space_group": "C2/m", "property": "plasma frequency and Fermi velocity", "method": {"name": "r²SCAN", "program": "The DFT code and BoltzTraP2 26.3.1", "known_error": "In our tests on 28 metals, its plasma frequencies missed the measured ones by 13% in the median and were mostly too high, most of all in the magnets Fe and FeSn, at 1.7 and 2.6 times the measured."}, "notes": ["The sums over the Fermi surface are at 300 K, without spin–orbit coupling. The plasma frequency is Drude's, unscreened. All electrons are taken to have one mean free path λ, which isn't calculated. Correlations that make electrons heavier are left out."], "caution": "Some of these results are doubtful; see the notes after them.", "values": {"plasma_frequency_eV": 4.82, "rms_fermi_velocity_1e5_m_per_s": 3.53, "resistivity_times_mean_free_path_1e-16_ohm_m2": 9.95, "lowest_plasma_frequency_eV": 4.31, "highest_plasma_frequency_eV": 5.18, "resistivity_times_mean_free_path_along_best_axis_1e-16_ohm_m2": 8.37, "resistivity_times_mean_free_path_along_worst_axis_1e-16_ohm_m2": 12.7}, "structure": {"cell": {"a": 14.071, "b": 8.22, "c": 4.687, "beta": 109.03}, "sites": [["Pd", "4g", 0, 0.33, 0], ["Pd", "4h", 0, 0.159, 0.5], ["Pd", "8j", 0.1666, 0.1613, 0.9953], ["Pd", "8j", 0.1699, 0.3354, 0.4999], ["Cu", "2a", 0, 0, 0], ["Cu", "4i", 0.1656, 0, 0.4941], ["Cu", "4i", 0.3313, 0, 0.9934], ["Au", "2d", 0, 0.5, 0.5]], "relaxed_in": "r²SCAN", "starting_structure": "a calculated one from the Alexandria database"}, "ground_state": {"method": "r²SCAN", "program": "dft", "energy_above_hull_meV_per_atom": 26, "magnetic_order": "none"}, "notes_on_the_results": {"notes": ["The plasma frequency is 5.18 eV at 9° from the normal to the bc plane, 4.92 at 9° from c and 4.31 along b, with a root mean square of 4.82. On their own k-mesh, these sums have 1.01 states per eV and atom at the Fermi level.", "The resistivity times λ is 8.37 × 10⁻¹⁶ Ω m² at 21° from [101], 9.69 at 21° from c and 12.7 along b, with a harmonic mean of 9.95.", "These figures aren't quite converged: between the two densest k-meshes that were used, the lowest, the middle and the highest plasma frequency differ by 0.13, 0.21 and 0.22 eV, and their root mean square by 4%.", "A check of the slopes at some points suggests that the interpolation makes the plasma frequency about 5% too low."]}, "run_times": {"this_property": ["r²SCAN single point with band energies, 56 runs (18 atoms, 189 k-points): from 31 s (bands at 88 k-points) to 2.9 min (bands at 461 k-points) on 16 vCPUs, summing to 92 min.", "BoltzTraP2, band interpolation and Boltzmann transport, 4 runs (18 atoms): from 11 s (17 bands, 88 irreducible k-points) to 40 s (18 bands, 1,914 irreducible k-points) on 4 vCPUs (AMD EPYC), summing to 85 s.", "BoltzTraP2, band interpolation and Boltzmann transport, 2 runs (18 atoms, 18 bands): 88 s (5,532 irreducible k-points) and 12 min (14,782 irreducible k-points) on 32 vCPUs.", "Together these used 32 vCPU-hours."]}}